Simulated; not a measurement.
{"formula": "K2MgZnF6", "space_group": "P4/mmm", "property": "electric field gradients and quadrupole couplings", "method": {"name": "r²SCAN", "program": "dft", "known_error": "In our tests on 74 crystals, 83 quadrupole couplings of various elements lay typically 10% from the measured ones, and within 25% four times in five, though small ones can be far off."}, "notes": ["The gradients are for atoms at rest. Vzz is the tensor's principal value of largest size. A coupling is the size of eQVzz/h, for the isotope's tabulated quadrupole moment Q (Stone, IAEA, INDC(NDS)-0833, 2021). A site's number counts its element's sites in the structure's order.", "The remaining notes are on the crystal's structure and ground state.", "The gap of a halide in r²SCAN is typically 25 to 35% too narrow, by our tests."], "caution": "Some of these results are doubtful; see the notes after them.", "structure": {"cell": {"a": 5.677, "c": 4.013}, "sites": [["K", "2e", 0, 0.5, 0.5], ["Mg", "1a", 0, 0, 0], ["Zn", "1c", 0.5, 0.5, 0], ["F", "1b", 0, 0, 0.5], ["F", "1d", 0.5, 0.5, 0.5], ["F", "4j", 0.2469, 0.2469, 0]], "relaxed_in": "r²SCAN", "starting_structure": "a calculated one, made by putting other elements into a structure from the Materials Project or the Crystallography Open Database and relaxing it with the learned potential PET-OMat"}, "values": {"sites": {"K": {"Vzz_1e21_V_per_m2": 0.1, "asymmetry": 0.88, "isotope": "39K", "quadrupole_coupling_size_MHz": 0.146, "highest_NQR_line_MHz": 0.082}, "Mg": {"Vzz_1e21_V_per_m2": 0.169, "asymmetry": 0.0, "isotope": "25Mg", "quadrupole_coupling_size_MHz": 0.813, "highest_NQR_line_MHz": 0.244}, "Zn": {"Vzz_1e21_V_per_m2": -0.4, "asymmetry": 0.0, "Vzz_axis": "along c (towards a neighbouring F)", "isotope": "67Zn", "quadrupole_coupling_size_MHz": 1.18, "highest_NQR_line_MHz": 0.355}, "F1": {"Vzz_1e21_V_per_m2": 4.57, "asymmetry": 0.0}, "F2": {"Vzz_1e21_V_per_m2": 9.39, "asymmetry": 0.0}, "F3": {"Vzz_1e21_V_per_m2": 6.8, "asymmetry": 0.0}}}, "ground_state": {"method": "r²SCAN", "program": "dft", "energy_above_hull_meV_per_atom": 1, "magnetic_order": "none"}, "notes_on_the_results": {"notes": ["Where the asymmetry is near 1, Vzz's sign and axis say little."]}, "run_times": {"this_property": ["r²SCAN single point with electric field gradients (10 atoms, 300 k-points): 9 s on 4 vCPUs (Intel Xeon)."]}}